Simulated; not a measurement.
{"formula": "Ba2Pd5B4", "space_group": "C2/m", "property": "optical response and colour of a metal", "method": {"name": "r²SCAN", "program": "dft", "known_error": "In our tests on 21 metals, its reflectance near 633 nm missed the measured one by 4 percentage points in the median, but by 19 to 28 in copper, TiN and AuAl₂, and in an earlier test by 38 in VN."}, "notes": ["The spectrum is that of independent particles, without local fields or spin–orbit coupling. The free electrons' damping isn't calculated, but taken as 0.1 eV. The transitions between bands are smeared by 0.1 eV, and their lifetimes, which would smooth peaks and dips, are left out.", "A reflectance is a flat surface's at normal incidence, and the colour is that of its mirror reflection in daylight. They and ε are means over polarisations. The film is free-standing and has that mean ε, and the sunlight is AM1.5G. The sphere is far smaller than the wavelength, and a value for a range is a mean over photon energy.", "The lowest plasmon is taken as the first energy at which ε₁ rises through zero with an ε₂ under 2, or under 5 if that zero is sharp. The strongest peak of energy loss can lie far higher. Over 8 eV ε₁ often grazes zero, so the plasmon can be many eV wide, and another zero could have counted. Its energy hasn't been tested against measurement."], "structure": {"cell": {"a": 10.347, "b": 5.626, "c": 7.579, "beta": 125.17}, "sites": [["Ba", "4i", 0.2788, 0, 0.868], ["Pd", "2a", 0, 0, 0], ["Pd", "8j", 0.0787, 0.2447, 0.3712], ["B", "4i", 0.2242, 0, 0.3334], ["B", "4i", 0.4051, 0, 0.3929]], "relaxed_in": "r²SCAN", "starting_structure": "a calculated one from the Alexandria database"}, "values": {"unscreened_plasma_energy_of_free_electrons_eV": 3.01, "least_unscreened_plasma_energy_over_polarisations_eV": 1.37, "polarisation_of_plasmon_and_onset": "in the direction in which the crystal conducts best", "lowest_plasmon_eV": 11.36, "interband_onset_eV": null, "reflectance_percent": {"450 nm": 46, "550 nm": 43, "633 nm": 43, "650 nm": 43}, "permittivity_at_633_nm": {"ε1": 5.3, "ε2": 16}, "interband_ε2": {"0.5 eV": 20, "0.75 eV": 12, "1 eV": 12, "1.25 eV": 13, "1.5 eV": 13, "2 eV": 15, "3 eV": 12, "5 eV": 5.4}, "colour_CIELAB": {"L*": 72, "a*": 1, "b*": -3, "C*": 3}, "sunlight_absorbed_by_an_opaque_piece_percent": 53, "daylight_through_a_10_nm_film_percent": 31, "width_of_hyperbolic_range_eV": 0.48, "absorption_of_a_small_sphere_in_water_um2_per_um3": {"400 to 700 nm": 15, "700 to 1350 nm": 7.4}, "mean_interband_ε2_from_800_to_2500_nm": 13}, "ground_state": {"method": "r²SCAN", "program": "dft", "energy_above_hull_meV_per_atom": 90, "magnetic_order": "none"}, "notes_on_the_results": {"notes": ["The free electrons' plasma energy is 3.01 eV (4.1 along a, 3.0 along b and 1.4 perpendicular to the ab plane). The plasmon is given for light polarised in the direction in which the crystal conducts best. That polarisation's ε₁ first rises through zero at 1.40 eV, but with an ε₂ of 9.6 that is too damped to count as a plasmon. The lowest zero that is sharp, or has little loss, is the plasmon at 11.36 eV.", "Up to 8 eV, the mean ε₂ of the transitions between bands has a local peak of 16 at 1.8 eV. For light polarised in the direction in which the crystal conducts best, the ε₂ of the transitions between bands is already over 1 at 0.3 eV, the lowest energy that is looked at, so no onset is given. A clear window, in which it stays under 1 just above the plasmon, is looked for only where the plasmon lies under 5 eV.", "At 633 nm, by axis, ε is 2.1 + 17i at 13° from c, 6.5 + 11i along b and 7.3 + 19i at 48° from a. Depending on the polarisation, the reflectance runs from 37 to 55%, a contrast of 17 points by the unrounded values.", "The absorption of a small sphere of it in water has no strong, clear peak between 0.5 and 5 eV, but rises to 64 μm² per μm³ by 5 eV. The sphere's plasmon needs ε₁ near −3.5 and a small ε₂.", "From 0.46 eV to 0.94 eV the crystal is hyperbolic: ε₁ is negative for one polarisation and positive for another, and in both larger in size than ε₂. The loss matters least at 0.60 eV, where ε is −52 + 26i along a and 15 + 7.1i perpendicular to the ab plane. Its lower end is set by the positive ε₁, and just beyond it ε is 10 + 10i perpendicular to the ab plane. Its upper end is set by the negative ε₁, and just beyond it ε is −12 + 13i at 3° from a."]}, "run_times": {"this_property": ["r²SCAN single point with independent-particle optics (11 atoms, 384 k-points, 152 bands, k·p interpolation between the k-points): 39 s on 16 vCPUs (AMD EPYC)."]}}